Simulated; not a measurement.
{"formula": "Ba8RhPt2Zn", "space_group": "P2/m", "property": "orbital make-up of the electronic states", "method": {"name": "r²SCAN, with Löwdin's projections of the states", "program": "our DFT code", "known_error": "In our tests on 61 crystals, our DFT code and VASP agreed within 0.05 eV on a centre and 1 point on a share nine times in ten, but another choice of orbitals often changes a share by 10 to 60% of itself, and typically moves a centre by 0.1 eV, or by 0.3 for an early metal's d and 0.7 for a metal's p."}, "notes": ["Our DFT code projects the states on free atoms' orbitals, made orthogonal by Löwdin's method, and our own script averages over energy, so counts and shares are approximate.", "A shell's centre is the mean energy of the middle 80% of its filled states, over all its element's atoms, and its marks are the means around their 10% and 90% points. Its count includes its share of the bonds, so a formally empty shell has one too.", "In our tests against measurement (in arXiv:1505.05245 and arXiv:2007.11150), r²SCAN put the d states of Zn and Cd 1.6 to 3.2 eV too high.", "Energies are from the Fermi level, and states are counted down to −12 eV, or −17 for Ba 5p and Zn 3d. A shell may have gaps between its marks, so its centre is a mean and needn't be a level. Weight in a distant band can pull a mark far out, and the centre too.", "Densities of states are of both spins, and are converged to about 5%, except beside narrow peaks and in dips. Those at the Fermi level are averaged over about 0.1 eV, so beside a steep edge they take in its tail.", "The rest of the states lies in shells that aren't named, such as most elements' outer s, or in no orbital, as between the atoms. Most metals' empty p shells aren't projected on, so their neighbours' counts and shares take in part of that weight.", "The empty d shell of Ba is projected on for the shares, and not for the counts.", "The d shell of Ba is wide enough to take in part of the neighbours' states, so its weight at the Fermi level can be too high.", "These states are calculated without spin–orbit coupling, which would split Ba 5p and Pt 5d."], "caution": "The crystal's structure or ground state is in some doubt; see the notes after the results.", "structure": {"cell": {"a": 7.532, "b": 9.474, "c": 7.581, "beta": 90.95}, "sites": [["Ba", "2m", 0.286, 0, 0.6975], ["Ba", "2n", 0.3067, 0.5, 0.6781], ["Ba", "4o", 0.21, 0.2302, 0.1943], ["Rh", "1a", 0, 0, 0], ["Pt", "2l", 0.5, 0.2451, 0.5], ["Zn", "1b", 0, 0.5, 0]], "relaxed_in": "r²SCAN", "starting_structure": "a calculated one from the Alexandria database"}, "values": {"filled_shells": {"Ba 5p": {"electrons_per_atom": 6.0, "centre_eV": -14.2, "lower_mark_eV": -14.4, "upper_mark_eV": -14.0}, "Rh 4d": {"electrons_per_atom": 9.1, "centre_eV": -1.7, "lower_mark_eV": -1.9, "upper_mark_eV": -1.5}, "Pt 5d": {"electrons_per_atom": 9.5, "centre_eV": -2.91, "lower_mark_eV": -3.1, "upper_mark_eV": -2.8}, "Zn 3d": {"electrons_per_atom": 10.0, "centre_eV": -7.51, "lower_mark_eV": -7.6, "upper_mark_eV": -7.5}}, "states_at_the_fermi_level_per_eV_per_atom": 0.53, "mean_states_per_eV_per_atom_in_ranges_from_the_fermi_level": {"−1.5 to 0 eV": 0.58, "−0.3 to 0 eV": 0.41, "0 to 0.3 eV": 0.57, "0 to 1.5 eV": 1.25}, "shares_at_the_fermi_level_percent": {"Ba 5d": 62, "Rh 4d": 2, "Pt 5d": 2, "the rest": 34}, "states_at_the_fermi_level_per_eV_per_atom_of_its_element": {"Ba 5d": 0.49, "Rh 4d": 0.11, "Pt 5d": 0.05, "Zn 3d": 0.002}}, "ground_state": {"method": "r²SCAN", "program": "our DFT code", "energy_above_hull_meV_per_atom": 71, "magnetic_order": "ferromagnetic", "kind_of_order_is_decided_in_this_method": false}, "notes_on_the_results": {"notes": ["Within 1.5 eV of the Fermi level the density of states, per eV and atom and averaged over about 0.1 eV, is highest (1.86) at +1.25 eV. Within 1.5 eV of the Fermi level it is lowest (0.082) at −1.15 eV.", "The remaining notes are on the crystal's structure and ground state.", "The magnetic order is undecided, since no order with opposed spins was tried. DFT often gives a metal weak moments that the real one lacks, so this one's may not be real."]}, "run_times": {"this_property": ["Our DFT code, r²SCAN single point with density of states, 6 runs (12 atoms, 567-point k-mesh for the density of states, spin-polarised): from 4.5 min to 11 min (both of those: 100 k-points) on 16 vCPUs, summing to 41 min.", "Our DFT code, r²SCAN single point with density of states, 2 runs (12 atoms, 294 k-points, 567-point k-mesh for the density of states, spin-polarised): 13 to 19 min each on 32 vCPUs.", "Our DFT code, r²SCAN single point with density of states, with its SCF unconverged (12 atoms, 294 k-points, 567-point k-mesh for the density of states, spin-polarised): 18 min on 16 vCPUs (Intel Xeon).", "Together these used 33 vCPU-hours.", "Of these, the runs added for the analysis of the shells (methods run: r²SCAN) used 13 vCPU-hours.", "Of these, the runs added for the analysis of the Fermi level (methods run: r²SCAN) used 20 vCPU-hours.", "A calculation may also rest on runs that weren't added for it."]}}